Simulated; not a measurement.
{"formula": "Ag3NbSe2S2", "space_group": "Cmm2", "property": "effective masses", "method": {"name": "r²SCAN+rVV10 without spin–orbit coupling or phonons, as the bare bands' conductivity masses, averaged over each edge's carriers at 300 K", "program": "The DFT code and BoltzTraP2 26.3.1", "known_error": "In our tests against HSE06 with spin–orbit coupling, r²SCAN's mean masses were 8% off for the electrons of 12 semiconductors and 13% off for the holes of nine, which were mostly too light."}, "notes": ["A carrier's mass is the harmonic mean over directions.", "The distance to the next band is the least at one k-point, among the states within 0.1 eV of the edge.", "Coordinates of k are in the reciprocal axes of the conventional cell.", "The remaining notes are on the crystal's structure and ground state.", "r²SCAN+rVV10 puts Cu's and Ag's filled d levels too high, so such a compound's gap is typically 0.6 to 1.1 eV too narrow, and can close."], "values": {"electron_mass_mₑ": 1.4, "electron_masses_by_direction_mₑ": {"along a": 1.3, "along b": 1.4, "along c": 1.5}, "electron_density_of_states_mass_mₑ": 2.2, "effective_density_of_conduction_states_at_300_K_per_cm3": 8.4e+19, "conduction_bottom_at": "zone-boundary point k = (0, 0, 0.5)", "distance_to_the_next_conduction_band_eV": 0.31, "hole_mass_mₑ": 0.84, "hole_masses_by_direction_mₑ": {"along c": 0.81, "along a": 0.84, "along b": 0.85}, "hole_density_of_states_mass_mₑ": 1.0, "effective_density_of_valence_states_at_300_K_per_cm3": 2.7e+19, "valence_top_at": "zone-boundary point k = (0, 1, 0.5)", "distance_to_the_next_valence_band_eV": 0.0}, "structure": {"cell": {"a": 8.347, "b": 8.773, "c": 6.051}, "sites": [["Ag", "2a", 0, 0, 0], ["Ag", "4c", 0.25, 0.25, 0.4981], ["Nb", "2a", 0, 0, 0.4995], ["Se", "4d", 0.2452, 0, 0.7348], ["S", "4e", 0, 0.2163, 0.2748]], "relaxed_in": "r²SCAN+rVV10", "starting_structure": "a calculated one from the Open Quantum Materials Database"}, "ground_state": {"method": "r²SCAN+rVV10", "program": "dft", "energy_above_hull_meV_per_atom": 60, "magnetic_order": "none"}, "run_times": {"this_property": ["r²SCAN+rVV10 single point with band energies, 2 runs (8 atoms, 48 k-points): 17 s (bands at 48 k-points) and 23 s (bands at 39 k-points) on 4 vCPUs (AMD EPYC).", "r²SCAN+rVV10 single point with band energies, 4 runs (8 atoms, 48 k-points): from 10 s to 18 s (both of those: bands at 320 k-points) on 16 vCPUs (AMD EPYC), summing to 60 s.", "BoltzTraP2, band interpolation and Boltzmann transport (8 atoms, 6 bands, 587 irreducible k-points): 22 s on 4 vCPUs (AMD EPYC).", "Together these used 20 vCPU-minutes."]}}